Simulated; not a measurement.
{"formula": "GaSb", "space_group": "F-43m", "property": "a dopant's or impurity's charge states, levels and formation energy", "of": {"defect": "Re on Ga's site"}, "series": ["Guests on Ga's site in GaSb (F-43m)", "Re on Ga's site in different crystals"], "results": {"r²SCAN+rVV10": {"method": {"name": "r²SCAN+rVV10 supercell at one k-point, searched from several starting structures in PBEsol, corrected for its size, and set against HSE06's band edges, with the energies of the states that are stable or nearly so from a larger supercell of 128 atoms at four k-points", "program": "VASP 6.6.1 for the supercells and the alignment of the band edges, and our DFT code for the host's permittivities, gap in HSE06 and competing phases, with our own scripts for the search, the relaxations and the size correction", "known_error": "As it's run here, against 33 measured levels of 4d and 5d metals on a site (21 in Si or Ge), this method was 0.18 eV off on average, or 14% of the gap (35% at worst), and mostly too high, where guessing mid-gap is 26% off. Any that it didn't find in the gap (5) count as at its edge. That passed our mark. The tests of the method as it's run here weren't blind: the calculation, and our rules for which values count, were refined after results on those cases had been seen, though nothing was fitted to them. Formation energies were checked only for 8 interstitial 3d metals in Si, and were 0.43 eV (16%) from measured ones on average, and mostly too low.", "formation_energies": "They are VASP's, all raised by 0.09 eV, which is our DFT code's difference from it on single points at a charge of 0, each with its own elements. That is because VASP's PAW files here are lighter."}, "values": {"host_band_gap_in_HSE06_eV": 0.88, "stable_charges": [0, -1], "transition_levels": [{"charges": "0/-1", "above_valence_band_eV": 0.84, "below_conduction_band_eV": 0.04}], "formation_energy_with_fermi_level_at_valence_band_top_eV": {"+2": 3.36, "+1": 3.04, "0": 3.02, "-1": 3.86, "-2": 5.0, "-3": 6.61}, "formation_energy_with_fermi_level_in_mid_gap_eV": 3.02, "growth_for_these_energies": {"favours_the_defect": "most", "chemical_potentials_from_elements_at_0_K_eV": {"Re": 0.0, "Ga": -0.42}, "in_equilibrium_with": ["elemental Re", "elemental Sb"]}, "unpaired_electrons": {"0": 0, "-1": 1}}, "bader_charges": {"method": "Bader's partition of r²SCAN+rVV10's density in our DFT code, on VASP's structures and spins, in units of e. They are usually much smaller than formal charges.", "by_the_cell's_charge": {"0": {"guest": -0.04, "atom_that_it_replaces": 0.37, "nearest_neighbours": [{"element": "Sb", "count": 4, "mean_charge": -0.24, "in_the_perfect_crystal": -0.37}]}, "−1": {"guest": -0.13, "atom_that_it_replaces": 0.37, "nearest_neighbours": [{"element": "Sb", "count": 4, "mean_charge": -0.24, "in_the_perfect_crystal": -0.37}]}}}, "second_code": {"method": "Our DFT code repeated the stable states in r²SCAN+rVV10 as single points on VASP's structures and spins, with its own PAW files and its own energies of the elements. It then searched each for a lower electronic state, with the spin free and the atoms held. The structures, the band edges, any change in a larger supercell and any hydrogen-like estimate are taken from the first calculation, so those aren't checked.", "levels_above_valence_band": {"(0/−1)": {"VASP_eV": 0.84, "dft_eV": 0.84, "difference_as_percent_of_the_gap": 0.6}}, "formation_energy_from_the_elements_in_mid_gap": {"VASP_eV": 3.35, "dft_eV": 3.44, "difference_as_percent": 2.6}, "search_by_charge": {"0": "It found no state more than 0.05 eV lower.", "−1": "It found no state more than 0.05 eV lower."}}, "g0w0": {"method": "Our DFT code ran G₀W₀ from r²SCAN, without spin–orbit coupling, on the host's own cell, with a k-mesh of 4×4×4, and on the defect's closed shells, with the supercell's 54 sites and one k-point. A closed shell's quasiparticle gives the level with the atoms held, and our own code corrects that for the cell's size, taking its charge as a point. VASP's energy of the relaxation that follows is added where an electron leaves, and subtracted where one arrives. A level that takes several electrons at once is the mean of its steps. These levels weren't converged in the cell's size or checked against measurements, and a d or f level can depend strongly on the functional from which G₀W₀ starts.", "host's_gap_eV": 0.86, "levels": {"(0/−1)": {"r²SCAN+rVV10's_level_as_percent_of_HSE06's_gap": 95, "G₀W₀'s_level_above_its_valence_band_eV": 0.94, "as_percent_of_its_gap": 109, "steps": [{"from_charge": 0, "to_charge": -1, "G₀W₀'s_level_with_the_atoms_held_eV": 0.92, "r²SCAN+rVV10's_relaxation_energy_eV": 0.18, "change_in_a_larger_supercell_eV": 0.2}]}}}}, "HSE06": {"method": {"name": "HSE06 supercell at one k-point, with the atoms relaxed from where r²SCAN+rVV10 left them after a search in PBEsol, and corrected for its size, with r²SCAN+rVV10's changes of energy in a larger supercell of 128 atoms at four k-points", "program": "Our DFT code, after the semilocal runs in VASP 6.6.1, with our own scripts for the search, the relaxations and the size correction", "known_error": "As it's run here, against 33 measured levels of 4d and 5d metals on a site (21 in Si or Ge), this method was 0.12 eV off on average, or 10% of the gap (32% at worst), and mostly too high, where guessing mid-gap is 26% off. Any that it didn't find in the gap (6) count as at its edge. That passed our mark. The tests of the method as it's run here weren't blind: the calculation, and our rules for which values count, were refined after results on those cases had been seen, though nothing was fitted to them."}, "values": {"host_band_gap_eV": 0.88, "stable_charges": [0, -1], "transition_levels": [{"charges": "0/-1", "above_valence_band_eV": 0.83, "below_conduction_band_eV": 0.05}]}}, "DD-RSH-CAM": {"method": {"name": "DD-RSH-CAM supercell at one k-point, with the atoms relaxed from where r²SCAN+rVV10 left them after a search in PBEsol, and corrected for its size, with r²SCAN+rVV10's changes of energy in a larger supercell of 128 atoms at four k-points", "program": "Our DFT code, after the semilocal runs in VASP 6.6.1, with our own scripts for the search, the relaxations and the size correction", "known_error": "As it's run here, against 31 measured levels of 4d and 5d metals on a site (21 in Si or Ge), this method was 0.17 eV off on average, or 13% of the gap (32% at worst), and mostly too high, where guessing mid-gap is 25% off. Any that it didn't find in the gap (6) count as at its edge. That passed our mark. It gave no value for 2 more. The tests of the method as it's run here weren't blind: the calculation, and our rules for which values count, were refined after results on those cases had been seen, though nothing was fitted to them."}, "values": {"host_band_gap_eV": 1.01, "stable_charges": [0, -1], "transition_levels": [{"charges": "0/-1", "above_valence_band_eV": 0.83, "below_conduction_band_eV": 0.18}]}}}, "formation_energy_from_the_elements_in_mid_gap": {"about": "The guest comes from its element at 0 K, and any atom that it replaces returns to its own, so no compound limits their chemical potentials. The Fermi level is in the middle of HSE06's gap, and each method has its own lowest charge there. The elements have r²SCAN's structures and magnetic orders in each method, but for weak moments and moves worth under 0.05 eV, and any change that r²SCAN found in a larger supercell is added in each. Unless it's noted otherwise, the r²SCAN and rev-vdW-DF2 values are VASP's, shifted by our DFT code's difference from it on single points in r²SCAN. The HSE06 value comes from the same code and supercells as its levels, with no dispersion forces. The rev-vdW-DF2 value comes from single points in VASP on r²SCAN's structures and spins, at each charge within 0.5 eV of the lowest in r²SCAN. HSE06's and rev-vdW-DF2's formation energies haven't been checked against measurements. HSE06's value rests on elemental Re, and a hybrid is poorly suited to a metal with partly filled d bands.", "r²SCAN+rVV10": {"program": "VASP, shifted towards our DFT code", "charge": 0, "energy_eV": 3.44}, "HSE06": {"program": "our DFT code", "charge": 0, "energy_eV": 3.46, "by_charge_with_fermi_level_at_valence_band_top_eV": {"0": 3.46, "−1": 4.28}}, "rev-vdW-DF2": {"program": "VASP, shifted towards our DFT code", "charge": 0, "energy_eV": 3.38}, "agreement": {"on_the_sign": "they agree", "spread_eV": 0.08, "spread_as_percent_of_the_mean_size": 2}}, "explaining_quantities": {"about": "These are for the first supercell, and the charges that came out stable, except those whose energy is only an estimate. Each functional relaxes from the last one's structure, and stops once it's predicted to gain under 8 meV more (16 in r²SCAN, after its first step), so distances may be a few hundredths of an Å off its own minimum, or still the last one's. One k-point can split bonds that should be equal, by as much as 6% for a soft centre in a narrow gap, and so a splitting of that size doesn't show a real distortion. A guest's move off its site may be false too. Orbitals are Kohn–Sham ones at the supercell's one k-point, which misses the band edges, and count from that functional's own valence-band top with no correction for the cell's charge, so they aren't transition levels. The nearest atoms needn't all be bonded.", "host_band_edges_on_r²SCAN+rVV10's_structure_with_the_mean_potentials_aligned": {"r²SCAN+rVV10": {"valence_band_top_eV": 0.0, "conduction_band_bottom_eV": 0.5}, "HSE06": {"valence_band_top_eV": -0.2, "conduction_band_bottom_eV": 0.67}}, "host_static_permittivity_in_r²SCAN_principal_values": [16.3, 16.3, 16.3], "r²SCAN+rVV10": {"moments_and_shares": "within VASP's atomic spheres", "nearest_atoms_of_the_replaced_atom_Å": {"Sb": [2.64, 2.64, 2.64, 2.64]}, "by_charge": {"0": {"nearest_atoms_Å": {"Sb": [2.58, 2.58, 2.59, 2.59]}, "guest_off_its_site_Å": 0.06, "largest_move_of_a_host_atom_Å": 0.09, "the_cell's_moment_μB": 0, "highest_filled_orbital": {"eV": -0.25, "percent_on_the_guest": 42}, "lowest_empty_orbital": {"eV": 0.53, "percent_on_the_guest": 46}}, "-1": {"nearest_atoms_Å": {"Sb": [2.56, 2.56, 2.57, 2.59]}, "guest_off_its_site_Å": 0.09, "largest_move_of_a_host_atom_Å": 0.14, "the_cell's_moment_μB": 1, "moment_on_the_guest_μB": 0.49, "highest_filled_orbital": {"eV": 0.21, "percent_on_the_guest": 48}, "lowest_empty_orbital": {"eV": 0.77, "percent_on_the_guest": 40}}}}, "HSE06": {"moments_and_shares": "Hirshfeld's and Voronoi's, in our DFT code", "nearest_atoms_of_the_replaced_atom_Å": {"Sb": [2.64, 2.64, 2.64, 2.64]}, "by_charge": {"0": {"nearest_atoms_Å": {"Sb": [2.57, 2.57, 2.58, 2.58]}, "guest_off_its_site_Å": 0.04, "largest_move_of_a_host_atom_Å": 0.09, "the_cell's_moment_μB": 0, "highest_filled_orbital": {"eV": -0.35, "percent_on_the_guest": 7}, "lowest_empty_orbital": {"eV": 0.89, "percent_on_the_guest": 34}}, "-1": {"nearest_atoms_Å": {"Sb": [2.55, 2.55, 2.56, 2.57]}, "guest_off_its_site_Å": 0.12, "largest_move_of_a_host_atom_Å": 0.16, "the_cell's_moment_μB": 1, "moment_on_the_guest_μB": 0.57, "highest_filled_orbital": {"eV": 0.13, "percent_on_the_guest": 34}, "lowest_empty_orbital": {"eV": 1.14, "percent_on_the_guest": 29}}}}, "DD-RSH-CAM": {"moments_and_shares": "Hirshfeld's and Voronoi's, in our DFT code", "nearest_atoms_of_the_replaced_atom_Å": {"Sb": [2.64, 2.64, 2.64, 2.64]}, "by_charge": {"0": {"nearest_atoms_Å": {"Sb": [2.56, 2.56, 2.56, 2.57]}, "guest_off_its_site_Å": 0.05, "largest_move_of_a_host_atom_Å": 0.11, "the_cell's_moment_μB": 0, "highest_filled_orbital": {"eV": -0.33, "percent_on_the_guest": 5}, "lowest_empty_orbital": {"eV": 0.87, "percent_on_the_guest": 33}}, "-1": {"nearest_atoms_Å": {"Sb": [2.54, 2.54, 2.55, 2.56]}, "guest_off_its_site_Å": 0.12, "largest_move_of_a_host_atom_Å": 0.17, "the_cell's_moment_μB": 1, "moment_on_the_guest_μB": 0.59, "highest_filled_orbital": {"eV": 0.13, "percent_on_the_guest": 32}, "lowest_empty_orbital": {"eV": 1.11, "percent_on_the_guest": 29}}}}}, "structure": {"host": {"relaxed_in": "r²SCAN+rVV10", "relaxed_by": "our DFT code", "cell": {"a": 6.105}, "sites": [["Ga", "4a", 0, 0, 0], ["Sb", "4c", 0.25, 0.25, 0.25]], "starting_structure": "a calculated one from the Materials Project"}, "defect_in_r²SCAN+rVV10": {"supercell_vectors_Å": [[9.157, 0.0, -9.157], [0.0, 9.157, -9.157], [9.157, 9.157, 0.0]], "the_16_nearest_atoms_from_the_guest_by_charge_Å": {"0": [["Sb", -1.51, -1.45, 1.51], ["Sb", 1.51, -1.45, -1.51], ["Sb", -1.47, 1.54, -1.47], ["Sb", 1.48, 1.54, 1.47], ["Ga", 0.02, -2.99, 3.06], ["Ga", -3.06, -2.99, -0.01], ["Ga", 3.06, -2.99, 0.02], ["Ga", -0.01, -2.99, -3.06], ["Ga", -3.05, 0.07, -3.05], ["Ga", 3.06, 0.08, 3.05], ["Ga", -3.06, 0.08, 3.06], ["Ga", 3.06, 0.08, -3.06], ["Ga", 0.0, 3.11, 3.05], ["Ga", 3.05, 3.11, -0.01], ["Ga", 0.01, 3.11, -3.05], ["Ga", -3.05, 3.11, 0.01]], "-1": [["Sb", -1.47, -1.54, 1.42], ["Sb", 1.42, -1.54, -1.47], ["Sb", -1.55, 1.35, -1.55], ["Sb", 1.53, 1.39, 1.55], ["Ga", 3.04, 2.96, 0.0], ["Ga", 0.0, 2.97, 3.05], ["Ga", -3.06, 2.95, -0.04], ["Ga", -0.04, 2.95, -3.07], ["Ga", 3.01, -0.09, -3.05], ["Ga", -3.05, -0.09, 3.01], ["Ga", 3.01, -3.11, -0.03], ["Ga", -0.03, -3.11, 3.01], ["Ga", 3.07, -0.09, 3.07], ["Ga", -3.05, -3.11, 0.0], ["Ga", 0.0, -3.11, -3.05], ["Ga", -3.1, -0.08, -3.1]]}}}, "notes": {"on all the methods": ["Charges from +4 to −4 were calculated, in a supercell of 54 atoms whose images lie 12.9 Å apart. There, at one mean-value k-point, away from Γ, VASP relaxed 58 defect structures with PBEsol, and then, with r²SCAN+rVV10, the best at each charge that the defect held. A relaxation stops, often at its first step in the second functional, once it is predicted to gain under 4 meV more in the first or 8 meV in the second (16 after its first step), and that gain is counted. One that runs out of steps may have up to 50 meV left. The size correction (after Kumagai and Oba) uses a static permittivity of 16.3. Across a direct gap of only 0.53 eV that permittivity may be too large, and so the correction too small. Of the structures in PBEsol, 20 began from random distortions, at charges of +2, +1, 0, −1 and −2. Where PBEsol left other forms near the best there, the lowest few were relaxed in r²SCAN+rVV10 too. That stage found no clearly lower state that is counted.", "Only the nearest neighbours are listed, so longer bonds may be left out.", "Every value leaves out spin–orbit coupling, which in r²SCAN+rVV10 narrows the host's gap by 0.22 eV (42%). It is strong in the 5d shell of Re, so any level or spin that involves that shell is less sure.", "The host was relaxed with its symmetry kept. On a coarser k-mesh that both codes took, VASP's gap with the supercell's PAW files differs from our DFT code's in HSE06 by +0.007 eV (+0.8%), and in DD-RSH-CAM by +0.060 eV (+5.9%). The conduction-band bottom is set by our DFT code's gap, so depths below it from VASP's cells would change by as much against VASP's own.", "DD-RSH-CAM's share of exact exchange comes from the electronic permittivity in r²SCAN, and wasn't made self-consistent. Fitted to the screening in the random-phase approximation on r²SCAN's bands, its inverse range is 1.16 Å⁻¹.", "The search can still miss a lower structure. In 91 settled defects of a random sample, twelve further random starting structures at each charge that they held lowered the least energy at some Fermi level by over 0.1 eV in 11, in r²SCAN's first supercell. The median of those falls was 0.4 eV (17% of the gap), and the largest 1.9 eV. Counting unstable charges too, 27 of 424 states fell by over 0.1 eV. This record's values include no such further random structures.", "To scale any error here, 0.1 eV is 11% of this crystal's gap in HSE06. The tests and other runs of ours that the methods' notes cite mostly used earlier builds of the programs."], "on r²SCAN+rVV10": ["Aligned by the mean electrostatic potential, HSE06's valence-band top lies 0.20 eV below r²SCAN+rVV10's, and its conduction-band bottom 0.18 eV above r²SCAN+rVV10's, whose gap is 0.50 eV with the supercell's settings. Unless it is said below, a deep level stays put while those edges move, so its depth changes by that edge's shift.", "With r²SCAN+rVV10, VASP also relaxed the states that are stable or nearly so in a larger supercell, of 128 atoms whose images lie 17.3 Å apart, and corrected them likewise. That changed their energies by −0.04 eV at +1, +0.01 eV at 0, +0.21 eV at −1 and +0.34 eV at −2. In that cell they and the perfect crystal were last relaxed with four k-points in place of one, which by itself changed their energies by up to 0.13 eV. The results include those changes, while the structures are the first cell's. Any other charge takes the change of the nearest one that was repeated. Counting from the valence-band top, the first cell alone gave (0/−1) at 0.63 eV. A still larger cell might move (0/−1) by up to as much again, either way.", "No positive state was found to be stable in the gap (though the crossing (+1/0) lies only 0.02 eV inside the valence band).", "At a charge of 0, it has 4 Sb at 2.59 Å, where Ga had 4 Sb at 2.64 Å. At a charge of −1, with one unpaired electron and 67% of the atoms' spin on one Re, it has 4 Sb at 2.56 to 2.59 Å, where Ga had 4 Sb at 2.64 Å.", "Where Re has a partly filled d or f shell, its levels are less sure, since r²SCAN misplaces such a shell.", "With the Fermi level at the valence-band top, the formation energy is 8.85 eV at a charge of −4. By these runs that charge is never stable, and in a larger cell the defect may not keep it.", "At a charge of −2 and −3, where it isn't stable, the last carriers may be the band's own, which only so small a cell holds near the defect. The level (0/−1) lies inside r²SCAN's own conduction band, and would leave the gap if it moved with that edge to HSE06's. The level (0/−1) lies so near the conduction-band bottom that the charge −1 may not be stable.", "The chemical potentials rest on energies at 0 K in r²SCAN+rVV10, by our DFT code, of the elements, the host and any competing phases, each relaxed within its symmetry and searched for lower magnetic states in small cells. Those phases were picked from lists of known and predicted crystals by earlier calculations and learned potentials' estimates, so one may have been missed. Unmeasured cells that seem to be only the host with a little of the guest weren't counted."], "on HSE06": ["Our DFT code then relaxed the perfect cell and ten of the defect's structures in HSE06, on the same lattice but without dispersion forces. The perfect cell's atoms hardly moved. The valence-band top is the perfect cell's highest level, moved by HSE06's step from its k-point to the true top, and the gap of 0.9 eV is HSE06's by our DFT code.", "At each structure's end our DFT code searched for a lower electronic state, with the net spin free. The atoms were held in that search, so it can miss a state that is lower only once they have moved. For the states that count it found none more than 0.03 eV lower.", "With r²SCAN+rVV10, VASP also relaxed the states that are stable or nearly so in a larger supercell, of 128 atoms whose images lie 17.3 Å apart, and corrected them likewise. That changed their energies by −0.04 eV at +1, +0.01 eV at 0, +0.21 eV at −1 and +0.34 eV at −2. In that cell they and the perfect crystal were last relaxed with four k-points in place of one, which by itself changed their energies by up to 0.13 eV. HSE06 wasn't run in that cell, and its energies at those charges are given the same changes. A still larger cell might move a level by up to as much again, either way. Any other charge takes the change of the nearest one that was repeated.", "As the Fermi level rises through the gap, the defect's charge goes from 0 to −1. (0/−1) lies 0.83 eV above the valence-band top and 0.05 eV below the conduction-band bottom. No positive state was found to be stable in the gap (though the crossing (+1/0) lies only 0.10 eV inside the valence band).", "Counting from the valence-band top, the study from r²SCAN+rVV10's energies, in the same gap, has (0/−1) at 0.84 eV.", "At a charge of 0, it has 4 Sb at 2.58 Å, where Ga had 4 Sb at 2.64 Å. At a charge of −1, with one unpaired electron and 57% of the atoms' spin on one Re, it has 4 Sb at 2.56 Å, where Ga had 4 Sb at 2.64 Å.", "The defect's own relaxation in HSE06 gained 0.01 eV at +2, 0.01 eV at +1, 0.00 eV at 0, 0.01 eV at −1, 0.01 eV at −2, 0.01 eV at −3 and 0.01 eV at −4.", "Where Re has a partly filled d or f shell, its levels are less sure, since its starting structures and spins come from semilocal functionals, and a hybrid too can misplace such a shell.", "The level (0/−1) lies so near the conduction-band bottom that the charge −1 may not be stable."], "on DD-RSH-CAM": ["Our DFT code then relaxed the perfect cell and ten of the defect's structures in DD-RSH-CAM, on the same lattice but without dispersion forces. The perfect cell's atoms hardly moved. The valence-band top is the perfect cell's highest level, moved by DD-RSH-CAM's step from its k-point to the true top, and the gap of 1.0 eV is DD-RSH-CAM's by our DFT code. DD-RSH-CAM's share of exact exchange falls from 100% at short range to 7% at long range, which is the inverse of the crystal's electronic permittivity, and is half way between at 0.4 Å.", "At each structure's end our DFT code searched for a lower electronic state, with the net spin free. The atoms were held in that search, so it can miss a state that is lower only once they have moved. For the states that count it found none more than 0.03 eV lower.", "With r²SCAN+rVV10, VASP also relaxed the states that are stable or nearly so in a larger supercell, of 128 atoms whose images lie 17.3 Å apart, and corrected them likewise. That changed their energies by −0.04 eV at +1, +0.01 eV at 0, +0.21 eV at −1 and +0.34 eV at −2. In that cell they and the perfect crystal were last relaxed with four k-points in place of one, which by itself changed their energies by up to 0.13 eV. DD-RSH-CAM wasn't run in that cell, and its energies at those charges are given the same changes. A still larger cell might move a level by up to as much again, either way. Any other charge takes the change of the nearest one that was repeated.", "As the Fermi level rises through the gap, the defect's charge goes from 0 to −1. (0/−1) lies 0.83 eV above the valence-band top and 0.18 eV below the conduction-band bottom. No positive state was found to be stable in the gap (though the crossing (+1/0) lies only 0.09 eV inside the valence band).", "Counting from the valence-band top, the study from r²SCAN+rVV10's energies, in HSE06's gap of 0.9 eV, has (0/−1) at 0.84 eV. That puts (0/−1) 0.04 eV below HSE06's conduction-band bottom.", "At a charge of 0, it has 4 Sb at 2.56 Å, where Ga had 4 Sb at 2.64 Å. At a charge of −1, with one unpaired electron and 59% of the atoms' spin on one Re, it has 4 Sb at 2.55 Å, where Ga had 4 Sb at 2.64 Å.", "The defect's own relaxation in DD-RSH-CAM gained 0.01 eV at +2, 0.02 eV at +1, 0.01 eV at 0, 0.01 eV at −1, 0.02 eV at −2, 0.01 eV at −3 and 0.02 eV at −4.", "At a charge of −1 the defect can capture a hole from the valence-band top, which frees 0.83 eV. The atoms then move, by 4.0 amu^½ Å in mass-weighted distance, and give 0.22 eV to phonons. By the forces that set off that motion, the phonons' mean energy is 16 meV. Any error in DD-RSH-CAM's gap passes into these energies. This isn't the light of a transition within Re's own d or f shells, which wasn't calculated. This hybrid's light, as it's calculated here, wasn't checked against measurement. In r²SCAN+rVV10 a larger supercell with four k-points makes the relaxation energy 69% lower. If the defect's level is nearly degenerate, those four can hide a real Jahn–Teller distortion, and that cell's value may itself be too low. Neither cell's value is known to be right. This capture's own is the first cell's, so it and the distance, Huang–Rhys factor, barrier and emission that go with it can't be trusted. The zero-phonon line doesn't depend on it.", "Where Re has a partly filled d or f shell, its levels are less sure, since its starting structures and spins come from semilocal functionals, and a hybrid too can misplace such a shell."]}, "run_times": ["HSE06 single point, with a search for lower states, in our DFT code (54 atoms): 240 s on 8 vCPUs (AMD EPYC).", "HSE06 relaxation, with a search for lower states, in our DFT code, 11 runs (54 atoms): 293 to 4,574 s each on 8 vCPUs (Intel Xeon).", "HSE06 band edges of the host in our DFT code (2 atoms): 5 s on 16 vCPUs (Intel Xeon).", "DD-RSH-CAM single point, with a search for lower states, in our DFT code, 2 runs (54 atoms): 286 to 383 s each on 8 vCPUs (AMD EPYC, Intel Xeon).", "DD-RSH-CAM relaxation, with a search for lower states, in our DFT code, 11 runs (54 atoms): 161 to 2,581 s each on 8 vCPUs (AMD EPYC, Intel Xeon).", "DD-RSH-CAM band edges of the host in our DFT code (2 atoms): 6 s on 16 vCPUs (Intel Xeon).", "HSE06 single point of a reference in our DFT code, 2 runs (2 to 4 atoms): 20 to 31 s each on 8 vCPUs (AMD EPYC).", "r²SCAN+rVV10 single point, with a search for lower states, in our DFT code, 3 runs (54 atoms): 88 to 168 s each on 8 vCPUs (AMD EPYC, Intel Xeon).", "r²SCAN+rVV10 single point of a reference in our DFT code, 2 runs (2 to 4 atoms): 5 to 6 s each on 8 vCPUs (AMD EPYC, Intel Xeon).", "G₀W₀ of the host in our DFT code (2 atoms): 19 s on 16 vCPUs (Intel Xeon).", "G₀W₀ of a doped supercell in our DFT code (54 atoms): 96 s on 16 vCPUs (AMD EPYC)."]}